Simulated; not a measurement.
{"formula": "Co3As", "space_group": "Cmcm", "property": "orbital make-up of the electronic states", "method": {"name": "r²SCAN, with Löwdin's projections of the states", "program": "our DFT code", "known_error": "In our tests on 61 crystals, our DFT code and VASP agreed within 0.05 eV on a centre and 1 point on a share nine times in ten, but another choice of orbitals often changes a share by 10 to 60% of itself, and typically moves a centre by 0.1 eV, or by 0.3 for an early metal's d and 0.7 for a metal's p."}, "notes": ["Our DFT code projects the states on free atoms' orbitals, made orthogonal by Löwdin's method, and our own script averages over energy, so counts and shares are approximate.", "A shell's centre is the mean energy of the middle 80% of its filled states, over all its element's atoms, and its marks are the means around their 10% and 90% points. Its count includes its share of the bonds, so a formally empty shell has one too.", "Energies are from the Fermi level, and states are counted down to −12 eV, or −17 for As 4s and As 4p. A shell may have gaps between its marks, so its centre is a mean and needn't be a level. Weight in a distant band can pull a mark far out, and the centre too.", "Densities of states are of both spins, and are converged to about 5%, except beside narrow peaks and in dips. Those at the Fermi level are averaged over about 0.1 eV, so beside a steep edge they take in its tail.", "The rest of the states lies in shells that aren't named, such as most elements' outer s, or in no orbital, as between the atoms. Most metals' empty p shells aren't projected on, so their neighbours' counts and shares take in part of that weight.", "The remaining notes are on the crystal's structure and ground state.", "r²SCAN puts the magnetic metals Cr, Fe and Co too low in energy beside many of their compounds, so one that has been made can seem unstable, most of all where that element is among its competing phases.", "r²SCAN can give a metal moments that are too large, or that the real one lacks, and can choose the wrong order."], "values": {"filled_shells": {"Co 3d": {"electrons_per_atom": 7.8, "centre_eV": -2.51, "lower_mark_eV": -4.7, "upper_mark_eV": -0.7}, "As 4s": {"electrons_per_atom": 1.7, "centre_eV": -12.42, "lower_mark_eV": -13.7, "upper_mark_eV": -6.2}, "As 4p": {"electrons_per_atom": 3.9, "centre_eV": -5.06, "lower_mark_eV": -7.3, "upper_mark_eV": -1.7}}, "states_at_the_fermi_level_per_eV_per_atom": 0.52, "mean_states_per_eV_per_atom_in_ranges_from_the_fermi_level": {"−1.5 to 0 eV": 1.15, "−0.3 to 0 eV": 0.62, "0 to 0.3 eV": 0.58, "0 to 1.5 eV": 0.87}, "shares_at_the_fermi_level_percent": {"Co 3d": 80, "As 4p": 13, "As 4s": 1, "the rest": 6}, "states_at_the_fermi_level_per_eV_per_atom_of_its_element": {"Co 3d": 0.55, "As 4s": 0.026, "As 4p": 0.26}}, "structure": {"cell": {"a": 3.562, "b": 15.237, "c": 3.547}, "sites": [["Co", "4c", 0, 0.0544, 0.25], ["Co", "4c", 0, 0.4467, 0.25], ["Co", "4c", 0, 0.6852, 0.25], ["As", "4c", 0, 0.8378, 0.25]], "relaxed_in": "r²SCAN", "starting_structure": "a guess, made by putting other elements into another crystal's structure, and relaxing or resizing it with learned potentials"}, "ground_state": {"method": "r²SCAN", "program": "our DFT code", "energy_above_hull_meV_per_atom": 137, "magnetic_order": "ferromagnetic"}, "notes_on_the_results": {"notes": ["Within 1.5 eV of the Fermi level the density of states, per eV and atom and averaged over about 0.1 eV, is highest (1.49) at −1.15 eV. Within 1.5 eV of the Fermi level it is lowest (0.52) at the Fermi level."]}, "run_times": {"this_property": ["Our DFT code, r²SCAN single point with density of states (8 atoms, 10×10×10 k-mesh, 19×19×19 k-mesh for the density of states, spin-polarised): 3.5 min on 16 vCPUs (Intel Xeon)."]}}